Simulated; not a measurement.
{"formula": "TaV6Mo2", "space_group": "C2/m", "property": "magnetic moments under pressure", "method": {"name": "r²SCAN, from cells of slightly less and more volume with the shape and atoms relaxed, at 0 K", "program": "dft", "known_error": "In our tests of r²SCAN on three strongly magnetic metals, the net moment's fall with pressure was within 12% of the measured one in two of them, but three times too small in YFe₂, and in 29 crystals whose d ln m/d ln V was 1 or more, another meta-GGA found no magnetic order in half, and typically differed by a factor of two in the rest."}, "notes": ["The values leave out spin–orbit coupling."], "caution": "The crystal's structure or ground state is in some doubt; see the notes after the results.", "values": {"log_moment_slope_with_log_volume": null, "hydrostatic_bulk_modulus_GPa": 193}, "structure": {"cell": {"a": 9.67, "b": 3.067, "c": 9.181, "beta": 108.41}, "sites": [["Ta", "2a", 0, 0, 0], ["V", "4i", 0.0085, 0, 0.3393], ["V", "4i", 0.3296, 0, 0.1198], ["V", "4i", 0.3373, 0, 0.4429], ["Mo", "4i", 0.3256, 0, 0.7682]], "relaxed_in": "r²SCAN", "starting_structure": "a calculated one from the Alexandria database"}, "ground_state": {"method": "r²SCAN", "program": "dft", "energy_above_hull_meV_per_atom": 57, "magnetic_order": "ferromagnetic", "kind_of_order_is_decided_in_this_method": false}, "notes_on_the_results": {"notes": ["With 2% less and more volume (steps of 0.02 in ln V), and the shape and atoms relaxed, in the same magnetic order, the pressure changes by +3.97 and −3.73 GPa, which is a bulk modulus of 193 GPa. Each 1% of volume changes a by 0.42%, b by 0.35% and c by 0.30%, and the angles too.", "The moments are lost when squeezed, so no slope is given. From the squeezed cell to the stretched one, the integral of the spin density's size is 0.000, 0.198 and 0.274 μB per atom.", "The remaining notes are on the crystal's structure and ground state.", "The magnetic order is undecided, since the lowest states are too close to rank with confidence. DFT often gives a metal weak moments that the real one lacks, so this one's may not be real."]}, "run_times": {"this_property": ["r²SCAN relaxation in a fixed cell, 11 runs (9 atoms, 800 k-points, spin-polarised): from 39 s (2 steps) to 2.6 min (3 steps) on 16 vCPUs, summing to 19 min."]}}